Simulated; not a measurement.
{"formula": "BeGeN2", "space_group": "Pna2_1", "property": "Raman spectrum", "method": {"name": "harmonic modes at Γ, from force constants, Born charges and Raman tensors by perturbation theory in r²SCAN, with Placzek's formula for a powder's areas at 532 nm and 300 K, off resonance", "program": "The DFT code, with our own scripts for the modes, their symmetries and their areas", "known_error": "In our tests on 40 insulators, half of 110 measured Raman lines were met within 1.4%, and nine in ten within 7%; the line of largest area was the one that is measured strongest in 8 of 10 crystals (whose spectra we took from memory), and no efficiency was set against a measured one."}, "notes": ["Strongest means of largest area. Widths aren't calculated, and a narrow line may stand taller.", "Only a few kinds of bond are examined in naming a mode's motion, so it may also stretch others.", "The remaining notes are on the crystal's structure and ground state.", "The gap in r²SCAN is typically 20 to 30% too narrow, by our tests."], "values": {"lines_allowed_by_symmetry": 45, "strongest_line_cm-1": 666, "strongest_line_percent_of_area": 62, "strongest_line_efficiency_1e-9_per_cm_per_sr": 450, "total_efficiency_1e-9_per_cm_per_sr": 730, "lines": [{"frequency_cm-1": 183, "symmetry": "A1", "area_percent_of_strongest": 2, "kinetic_energy_and_motion": "Ge 87%"}, {"frequency_cm-1": 202, "symmetry": "B1", "area_percent_of_strongest": "<1", "kinetic_energy_and_motion": "Ge 79%, N 17%"}, {"frequency_cm-1": 203, "symmetry": "A2", "area_percent_of_strongest": "<1", "kinetic_energy_and_motion": "Ge 92%"}, {"frequency_cm-1": 205, "symmetry": "A2", "area_percent_of_strongest": "<1", "kinetic_energy_and_motion": "Ge 79%, N 17%"}, {"frequency_cm-1": 268, "symmetry": "A1", "area_percent_of_strongest": "<1", "kinetic_energy_and_motion": "Ge 89%"}, {"frequency_cm-1": 275, "symmetry": "B1", "area_percent_of_strongest": "<1", "kinetic_energy_and_motion": "Ge 82%"}, {"frequency_cm-1": 282, "symmetry": "B2", "area_percent_of_strongest": "<1", "kinetic_energy_and_motion": "Ge 84%"}, {"frequency_cm-1": 301, "symmetry": "B2", "area_percent_of_strongest": "<1", "kinetic_energy_and_motion": "Ge 94%"}, {"frequency_cm-1": 327, "symmetry": "A2", "area_percent_of_strongest": "<1", "kinetic_energy_and_motion": "Ge 88%"}, {"frequency_cm-1": 413, "symmetry": "A1", "area_percent_of_strongest": 3, "kinetic_energy_and_motion": "N 63%, Be 32%"}, {"frequency_cm-1": 429, "symmetry": "B1", "area_percent_of_strongest": "<1", "kinetic_energy_and_motion": "N 43%, Be 30%, Ge 27%"}, {"frequency_cm-1": 439, "symmetry": "A2", "area_percent_of_strongest": "<1", "kinetic_energy_and_motion": "N 62%, Be 34%"}, {"frequency_cm-1": 444, "symmetry": "A1", "area_percent_of_strongest": "<1", "kinetic_energy_and_motion": "N 48%, Be 26%, Ge 26%"}, {"frequency_cm-1": 484, "symmetry": "B1", "area_percent_of_strongest": "<1", "kinetic_energy_and_motion": "N 69%, Be 22%"}, {"frequency_cm-1": 488, "symmetry": "B2", "area_percent_of_strongest": "<1", "kinetic_energy_and_motion": "N 50%, Ge 28%, Be 22%"}, {"frequency_cm-1": 493, "symmetry": "A2", "area_percent_of_strongest": "<1", "kinetic_energy_and_motion": "N 63%, Be 31%"}, {"frequency_cm-1": 577, "symmetry": "B2", "area_percent_of_strongest": "<1", "kinetic_energy_and_motion": "N 50%, Be 47%; stretches Be–N"}, {"frequency_cm-1": 602, "symmetry": "B2", "area_percent_of_strongest": "<1", "kinetic_energy_and_motion": "Be 64%, N 32%"}, {"frequency_cm-1": 612, "symmetry": "A1", "area_percent_of_strongest": 5, "kinetic_energy_and_motion": "N 61%, Be 29%"}, {"frequency_cm-1": 616, "symmetry": "A2", "area_percent_of_strongest": 1, "kinetic_energy_and_motion": "N 83%"}, {"frequency_cm-1": 629, "symmetry": "B1", "area_percent_of_strongest": 2, "kinetic_energy_and_motion": "N 63%, Be 25%"}, {"frequency_cm-1": 632, "symmetry": "A1", "area_percent_of_strongest": 8, "kinetic_energy_and_motion": "Be 59%, N 40%; stretches Be–N"}, {"frequency_cm-1": 640, "symmetry": "B2", "area_percent_of_strongest": "<1", "kinetic_energy_and_motion": "N 50%, Be 43%; stretches Be–N"}, {"frequency_cm-1": 641, "symmetry": "B1", "area_percent_of_strongest": "<1", "kinetic_energy_and_motion": "Be 58%, N 38%; stretches Be–N"}, {"frequency_cm-1": 643, "symmetry": "A2", "area_percent_of_strongest": 1, "kinetic_energy_and_motion": "Be 54%, N 42%; stretches Be–N"}, {"frequency_cm-1": 645, "symmetry": "A1", "area_percent_of_strongest": "<1", "kinetic_energy_and_motion": "Be 80%, N 20%; stretches Be–N"}, {"frequency_cm-1": 655, "symmetry": "A2", "area_percent_of_strongest": "<1", "kinetic_energy_and_motion": "Be 86%; stretches Be–N"}, {"frequency_cm-1": 661, "symmetry": "B2", "area_percent_of_strongest": "<1", "kinetic_energy_and_motion": "N 65%, Be 31%; stretches Be–N"}, {"frequency_cm-1": 663, "symmetry": "B1", "area_percent_of_strongest": "<1", "kinetic_energy_and_motion": "Be 71%, N 26%; stretches Be–N"}, {"frequency_cm-1": 666, "symmetry": "A1", "area_percent_of_strongest": 100, "kinetic_energy_and_motion": "N 98%; stretches Ge–N"}, {"frequency_cm-1": 674, "symmetry": "A2", "area_percent_of_strongest": "<1", "kinetic_energy_and_motion": "N 61%, Be 34%; stretches Be–N and Ge–N"}, {"frequency_cm-1": 677, "symmetry": "A1", "area_percent_of_strongest": 4, "kinetic_energy_and_motion": "Be 56%, N 43%; stretches Be–N"}, {"frequency_cm-1": 680, "symmetry": "B1", "area_percent_of_strongest": 1, "kinetic_energy_and_motion": "N 74%, Be 17%; stretches Ge–N and Be–N"}, {"frequency_cm-1": 703, "symmetry": "A2", "area_percent_of_strongest": 1, "kinetic_energy_and_motion": "N 78%; stretches Ge–N"}, {"frequency_cm-1": 713, "symmetry": "B2", "area_percent_of_strongest": "<1", "kinetic_energy_and_motion": "N 51%, Be 47%; stretches Be–N"}, {"frequency_cm-1": 728, "symmetry": "B2", "area_percent_of_strongest": 2, "kinetic_energy_and_motion": "N 88%; stretches Ge–N and Be–N"}, {"frequency_cm-1": 740, "symmetry": "A1", "area_percent_of_strongest": 4, "kinetic_energy_and_motion": "N 88%; stretches Ge–N"}, {"frequency_cm-1": 744, "symmetry": "B1", "area_percent_of_strongest": 2, "kinetic_energy_and_motion": "N 71%, Be 23%; stretches Ge–N"}, {"frequency_cm-1": 754, "symmetry": "B2", "area_percent_of_strongest": 3, "kinetic_energy_and_motion": "N 88%; stretches Ge–N"}, {"frequency_cm-1": 758, "symmetry": "A1", "area_percent_of_strongest": 11, "kinetic_energy_and_motion": "N 93%; stretches Ge–N"}, {"frequency_cm-1": 770, "symmetry": "A2", "area_percent_of_strongest": 4, "kinetic_energy_and_motion": "N 89%; stretches Ge–N"}, {"frequency_cm-1": 788, "symmetry": "B1", "area_percent_of_strongest": "<1", "kinetic_energy_and_motion": "N 86%; stretches Ge–N"}, {"frequency_cm-1": 810, "symmetry": "B1", "area_percent_of_strongest": "<1", "kinetic_energy_and_motion": "N 76%, Be 20%; stretches Ge–N"}, {"frequency_cm-1": 821, "symmetry": "B2", "area_percent_of_strongest": "<1", "kinetic_energy_and_motion": "N 83%, Be 15%; stretches Ge–N"}, {"frequency_cm-1": 823, "symmetry": "A2", "area_percent_of_strongest": "<1", "kinetic_energy_and_motion": "N 77%, Be 20%; stretches Ge–N"}], "optical_modes_by_where_symmetry_allows_them": {"Raman": "12A2", "Raman and infrared": "11A1 + 11B1 + 11B2"}, "mean_electronic_permittivity": 4.92}, "structure": {"cell": {"a": 5.144, "b": 5.906, "c": 4.838}, "sites": [["Be", "4a", 0.0803, 0.1251, 0], ["Ge", "4a", 0.09, 0.6246, -0.0002], ["N", "4a", 0.0739, 0.1171, 0.366], ["N", "4a", 0.0892, 0.6326, 0.3856]], "relaxed_in": "r²SCAN", "starting_structure": "a calculated one from the Materials Project"}, "ground_state": {"method": "r²SCAN", "program": "dft", "energy_above_hull_meV_per_atom": 0, "magnetic_order": "none"}, "notes_on_the_results": {"notes": ["In the vibration at 666 cm⁻¹, with the largest move of an atom taken as 0.1 Å, the first-order changes of length include +0.02 to +0.06 Å for Be–N (1.76 to 1.79 Å long, and changing most at 1.76) and −0.08 to −0.03 Å for Ge–N (1.85 to 1.87 Å long, and changing most at 1.85).", "For the three strongest lines, the sites with at least 15% of the kinetic energy are: N1 (71%) and N2 (27%) in the A1 line at 666 cm⁻¹; N2 (77%) and N1 (16%) in the A1 line at 758 cm⁻¹; Be (59%) and N2 (32%) in the A1 line at 632 cm⁻¹. An element's sites are numbered in the structure's order.", "Polar modes are given at their transverse frequencies, with only the Raman area that is scattered within about 15 cm⁻¹ of those. Their longitudinal and oblique waves scatter at other frequencies, up to 933 cm⁻¹, and are left out of the lines, the total and the shares.", "A separate calculation of its harmonic spectrum, by frozen waves, found no imaginary mode at its own wavevectors."]}, "run_times": {"this_property": ["r²SCAN DFPT Γ-point phonons, permittivity and Born charges with their ground state (16 atoms, 72 k-points, further k-points of its own for the field's response): 29 s on 16 vCPUs (AMD EPYC).", "r²SCAN DFPT Raman tensors and χ⁽²⁾ with their ground state (16 atoms, 36 k-points, 100-point k-mesh for the density and further k-points of its own for the field's response): 75 s on 16 vCPUs (AMD EPYC).", "Together these used 28 vCPU-minutes."]}}